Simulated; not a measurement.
{"property": "hyperfine couplings of a paramagnetic defect, as ESR and ENDOR would see them", "host": "Hf₀.₅Zr₀.₅O₂ in hafnia's polar orthorhombic form, with Hf and Zr in alternate (001) planes", "formula": "HfZrO4", "defect": "Y on a site of Zr", "symbol": "Y_Zr", "charge": 0, "spin_S": "1/2", "method": "Every coupling is calculated by DFT, and not measured, in the plane-wave PAW program VASP 6.6.1 (a patched build), with the tensors as in Szász, Hornos, Marsman and Gali (Phys. Rev. B 88, 075202). Each is under its method's name: the screened hybrid HSE06; DD-PBE0, an unscreened hybrid with a share of 1/ε∞ = 0.205 of exact exchange (with ε∞ from r²SCAN in our DFT code); the meta-GGA r²SCAN; or the GGA PBEsol. With less exact exchange a trapped carrier tends to spread further. The cell has 144 sites, on r²SCAN's lattice from our DFT code, with the Γ point alone, a cutoff of 400 eV and the PAW files Hf_sv, O, Y_sv and Zr_sv_GW. The starting structure and the spin came from an earlier search over sites, shapes and spins, in r²SCAN and HSE06 in our DFT code. HSE06 relaxed it at that spin, aiming at forces under 0.05 eV/Å. Each method was then made self-consistent at that one structure and spin, from HSE06's orbitals. The contact term includes VASP's perturbative term for the core's polarisation at O, which VASP finds with a GGA's potential in every method. It leaves out the frozen core's polarisation at Hf, Y and Zr. No quadrupole coupling is given for Hf, as the field gradient there depends too much on the PAW file or on spin–orbit coupling. The calculation is scalar-relativistic, with no spin–orbit coupling, and so has no g shift and no orbital term. It has no vibrations either. Nuclear spins, moments and abundances are from EasySpin's table, after Stone (IAEA INDC(NDS)-0658 and 0650).", "lab_check": "For nuclei other than transition-metal guests' own, the method passed its check against 73 measured couplings of 45 centres: HSE06's median error in a coupling's size was 7%, with 65 within 30%. DD-PBE0's was 7%, r²SCAN's 10% and PBEsol's 19%. HSE06's median error in 16 measured quadrupole couplings' sizes was 8%, and 58 of 71 centres had the point group of their source's model. Signs weren't checked, and many of the measured values were read from abstracts or from others' tables. Another 8 measured centres have no finished calculation.", "known_error": "In tests in HSE06 on a few centres, the largest coupling of the atom with the most spin changed by up to 7% in a cell twice as large (5 centres, in SiC, AlN, Si₃N₄ and HfO₂), by up to 3% with a higher cutoff and finer grids (9 centres), and by under 1% when relaxed further (10). In the first two of those tests, weaker couplings changed by up to 11% and 6%. All of those were at the Γ point. For five more centres in smaller cells of InGaZnO₄, In₂O₃ and ZnO, three of them at a mean-value point, the higher cutoff and finer grids changed none by over 4%. In narrower gaps the spin reaches further, and the errors are larger: for Se⁺ in Si, in PBEsol, 512 sites on a mesh changed the nearest Si's coupling by about 20%, and a weaker one by over a factor of two. Each PAW file was tested on a few small radicals or free ions, against all-electron X2C in PySCF in the same functional, with the coupling's operator by our own code. Each isotope below has VASP's error in a for the worst test with s-like spin, and for the worst with pure p or d spin, whose a comes from polarisation alone, where there was such a test. Those errors are percentages of the all-electron HSE06 value, and a positive one lies on the side away from zero. With p or d spin, much of r²SCAN's and PBEsol's difference from HSE06 in a is this error in the core's treatment, so b and the atoms' spins compare the functionals more fairly. The field gradients weren't tested in that way. Quadrupole couplings of B, Zn, Ga, Ge and In may be somewhat off. Searching 61 defects again, with three times the random moves, found a lower state at 7 of their 183 stable charges (4%).", "definitions": "Couplings are for H = S·A·I, with the state's whole spin S, and include the sign of the isotope's magnetic moment. The isotropic part a is the contact term. The axial part b is half of the dipolar principal value of largest size, so an axial tensor has a + 2b along its axis and a − b across it. At g = 2, 28.0 MHz splits a line by 1 mT. Vzz is the electric field gradient's principal value of largest size, and η is |Vxx − Vyy|/|Vzz|. In the methods other than HSE06, b and Vzz are from the principal values whose axes lie nearest to HSE06's. An atom's spin is the net spin, in electrons, of all the space that is nearer to it than to any other atom, so a vacancy's is shared among its neighbours. The parts by angular momentum are those within its PAW sphere, which misses much of a diffuse orbital and can take in some of a neighbour's. Places are in Å from the defect's middle. They and the axes are in the Cartesian frame of the primitive cell below. A small v is a vacancy.", "notes": ["The search met a lower state, at this charge or another, in which the host had rearranged further or another defect had formed. That state wasn't taken as a start.", "A small a of Zr is rough, and wasn't used in finding the point group. The couplings were calculated with VASP's fine grid doubled. "], "structure_in_HSE06": {"in_words": "One Y lies on a 7-fold site of Zr, with 7 O at 2.15 to 2.38 Å.", "atoms_as_element_x_y_z_spin": ["Y 0.00 0.00 0.00 0.00", "O 0.88 1.81 -0.78 0.00", "O 1.39 -1.06 1.37 0.00", "O -1.16 -1.44 -1.29 0.00", "O -1.85 1.05 -0.78 0.01", "O 1.61 -1.07 -1.29 0.00", "O -1.31 -1.38 1.36 0.00", "O -0.77 1.14 1.95 0.66", "O -3.10 1.63 1.84 0.26"]}, "spin_on_all_atoms_by_element": {"HSE06": {"Hf": -0.03, "O": 1.04, "Y": 0.0, "Zr": -0.01}, "DD-PBE0": {"Hf": -0.03, "O": 1.04, "Y": 0.0, "Zr": -0.01}, "r²SCAN": {"Hf": -0.03, "O": 1.04, "Y": 0.0, "Zr": -0.01}, "PBEsol": {"Hf": -0.02, "O": 1.03, "Y": 0.0, "Zr": -0.01}}, "isotopes": {"⁸⁹Y": {"I": "1/2", "γ/2π_MHz/T": -2.095, "natural_abundance_percent": 100.0, "tests_on_radicals": {"with pure d spin": "none", "with s-like spin": {"all_electron_a_in_HSE06_MHz": -782, "VASP's_error_percent": {"HSE06": 3, "r²SCAN": 4, "PBEsol": 3}}, "VASP's_error_in_b_in_HSE06_percent": 8}}, "¹⁷O": {"I": "5/2", "γ/2π_MHz/T": -5.774, "Q_barn": -0.0256, "natural_abundance_percent": 0.038, "tests_on_radicals": {"with s-like spin": {"all_electron_a_in_HSE06_MHz": -275, "VASP's_error_percent": {"HSE06": 3, "r²SCAN": 15, "PBEsol": 6}}, "with pure p spin": {"all_electron_a_in_HSE06_MHz": -58.8, "VASP's_error_percent": {"HSE06": 5, "r²SCAN": 69, "PBEsol": 19}}, "VASP's_error_in_b_in_HSE06_percent": 2}}, "¹⁷⁷Hf": {"I": "7/2", "γ/2π_MHz/T": 1.728, "Q_barn": 3.37, "natural_abundance_percent": 18.6, "tests_on_radicals": {"with pure d spin": "none", "with s-like spin": {"all_electron_a_in_HSE06_MHz": 511, "VASP's_error_percent": {"HSE06": 10, "r²SCAN": 10, "PBEsol": 12}}, "VASP's_error_in_b_in_HSE06_percent": -7}}, "⁹¹Zr": {"I": "5/2", "γ/2π_MHz/T": -3.975, "Q_barn": -0.176, "natural_abundance_percent": 11.22, "tests_on_radicals": {"with pure d spin": {"all_electron_a_in_HSE06_MHz": 241, "VASP's_error_percent": {"HSE06": 16, "r²SCAN": 58}}, "with s-like spin": {"all_electron_a_in_HSE06_MHz": -255, "VASP's_error_percent": {"HSE06": -12, "r²SCAN": -9, "PBEsol": -10}}, "VASP's_error_in_b_in_HSE06_percent": 0}}}, "about_the_shells": "No symmetry was imposed on the runs. The approximate point group has those of the crystal's operations that keep the nearby atoms within 0.07 Å (0.2 Å in a flexible network, if its bonds match), and the main spins and their couplings within 15%, in HSE06 or on a mesh if one was run. Spins and tensors are averaged over it, since the supercell and its k-point often have less symmetry than the defect. Where they split like nuclei by more than that, the group found is too low. A shell is the nuclei of one element that lie about as far from the defect's middle and whose principal values match within about 5% of the largest, by symmetry or by chance. Its values are their mean, and its place, neighbours and axis are those of one of them. Only the defect's own atoms, those with the most spin and the most strongly coupled are given, and none that lies nearly as close to the defect's image in the next cell. The values are for one frozen structure, whose spin can be gathered on fewer atoms than ESR finds. A real centre that hops or tunnels between like distortions shows their average, and one on another of the host's sites may differ.", "approximate_point_group": "C1", "shells": [{"nucleus": "⁸⁹Y", "count": 1, "role": "the defect's own", "place_Å": "0.00 0.00 0.00", "from_the_nearest_atom_with_the_most_spin_Å": 2.38, "neighbours": "7 O at 2.15 to 2.38 Å", "spin_on_each_atom": {"HSE06": -0.002, "DD-PBE0": -0.002, "r²SCAN": -0.002, "PBEsol": -0.002}, "spin_in_its_sphere_in_HSE06": {"d": -0.003}, "isotropic_a_MHz": {"HSE06": 1.25, "DD-PBE0": 1.09, "r²SCAN": 1.11, "PBEsol": 0.71}, "axial_b_MHz": {"HSE06": -0.54, "DD-PBE0": -0.55, "r²SCAN": -0.55, "PBEsol": -0.53}, "principal_values_in_HSE06_MHz": [1.84, 1.73, 0.17], "axis_of_b_in_HSE06": "-0.14 0.50 0.86"}, {"nucleus": "¹⁷O", "count": 1, "role": "the one with the most spin in HSE06", "place_Å": "-0.77 1.14 1.95", "neighbours": "2 Hf at 2.11 to 2.16 Å, 1 Y at 2.38 Å and 1 O at 2.39 Å", "spin_on_each_atom": {"HSE06": 0.66, "DD-PBE0": 0.632, "r²SCAN": 0.565, "PBEsol": 0.46}, "spin_in_its_sphere_in_HSE06": {"s": 0.011, "p": 0.549}, "isotropic_a_MHz": {"HSE06": -49.5, "DD-PBE0": -44.2, "r²SCAN": -76.5, "PBEsol": -24.4}, "core's_part_of_a_in_HSE06_MHz": 87.6, "axial_b_MHz": {"HSE06": -102, "DD-PBE0": -98.2, "r²SCAN": -88.4, "PBEsol": -69.7}, "principal_values_in_HSE06_MHz": [-254, 53.5, 52.2], "axis_of_b_in_HSE06": "0.84 -0.51 0.20", "quadrupole_coupling_eQVzz/h_MHz": {"HSE06": -11.2, "DD-PBE0": -10.7, "r²SCAN": -9.26, "PBEsol": -6.94}, "η_in_HSE06": 0.13}, {"nucleus": "¹⁷O", "count": 1, "place_Å": "-3.10 1.63 1.84", "from_the_nearest_atom_with_the_most_spin_Å": 2.39, "neighbours": "2 Hf at 2.05 to 2.28 Å and 1 Zr at 2.18 Å", "spin_on_each_atom": {"HSE06": 0.265, "DD-PBE0": 0.277, "r²SCAN": 0.28, "PBEsol": 0.271}, "spin_in_its_sphere_in_HSE06": {"s": 0.006, "p": 0.231}, "isotropic_a_MHz": {"HSE06": -36.1, "DD-PBE0": -33.2, "r²SCAN": -46.5, "PBEsol": -20.7}, "core's_part_of_a_in_HSE06_MHz": 37.5, "axial_b_MHz": {"HSE06": -43.6, "DD-PBE0": -45.1, "r²SCAN": -45.3, "PBEsol": -41.8}, "principal_values_in_HSE06_MHz": [-123, 7.88, 7.08], "axis_of_b_in_HSE06": "0.99 0.11 0.12", "quadrupole_coupling_eQVzz/h_MHz": {"HSE06": -4.34, "DD-PBE0": -4.49, "r²SCAN": -4.32, "PBEsol": -3.93}, "η_in_HSE06": 0.44}, {"nucleus": "¹⁷O", "count": 1, "place_Å": "1.90 1.62 1.81", "from_the_nearest_atom_with_the_most_spin_Å": 2.71, "neighbours": "2 Hf at 2.08 to 2.12 Å and 1 Zr at 2.21 Å", "spin_on_each_atom": {"HSE06": 0.05, "DD-PBE0": 0.054, "r²SCAN": 0.071, "PBEsol": 0.084}, "spin_in_its_sphere_in_HSE06": {"s": 0.001, "p": 0.045}, "isotropic_a_MHz": {"HSE06": -7.91, "DD-PBE0": -7.51, "r²SCAN": -11.6, "PBEsol": -5.69}, "core's_part_of_a_in_HSE06_MHz": 7.38, "axial_b_MHz": {"HSE06": -8.77, "DD-PBE0": -9.4, "r²SCAN": -11.9, "PBEsol": -13.1}, "principal_values_in_HSE06_MHz": [-25.5, 0.99, 0.73], "axis_of_b_in_HSE06": "0.89 0.44 0.09", "quadrupole_coupling_eQVzz/h_MHz": {"HSE06": 0.87, "DD-PBE0": 0.83, "r²SCAN": 0.79, "PBEsol": 0.82}, "η_in_HSE06": 0.62}, {"nucleus": "¹⁷⁷Hf", "count": 1, "place_Å": "-2.39 -0.11 2.64", "from_the_nearest_atom_with_the_most_spin_Å": 2.16, "neighbours": "7 O at 2.05 to 2.21 Å", "spin_on_each_atom": {"HSE06": -0.018, "DD-PBE0": -0.017, "r²SCAN": -0.016, "PBEsol": -0.011}, "spin_in_its_sphere_in_HSE06": {"s": -0.001, "p": -0.001, "d": -0.018}, "isotropic_a_MHz": {"HSE06": -20.7, "DD-PBE0": -19.8, "r²SCAN": -19.2, "PBEsol": -14.9}, "axial_b_MHz": {"HSE06": 0.7, "DD-PBE0": 0.66, "r²SCAN": 0.58, "PBEsol": 0.42}, "principal_values_in_HSE06_MHz": [-22.0, -20.7, -19.3]}, {"nucleus": "¹⁷⁷Hf", "count": 1, "place_Å": "0.34 2.81 2.61", "from_the_nearest_atom_with_the_most_spin_Å": 2.11, "neighbours": "7 O at 2.09 to 2.24 Å", "spin_on_each_atom": {"HSE06": -0.011, "DD-PBE0": -0.01, "r²SCAN": -0.011, "PBEsol": -0.008}, "spin_in_its_sphere_in_HSE06": {"s": -0.001, "p": -0.001, "d": -0.011}, "isotropic_a_MHz": {"HSE06": -18.9, "DD-PBE0": -17.9, "r²SCAN": -18.0, "PBEsol": -13.9}, "axial_b_MHz": {"HSE06": -0.63, "DD-PBE0": -0.58, "r²SCAN": -0.54, "PBEsol": -0.37}, "principal_values_in_HSE06_MHz": [-20.2, -18.5, -18.1], "axis_of_b_in_HSE06": "0.63 0.71 0.33"}, {"nucleus": "¹⁷⁷Hf", "count": 1, "place_Å": "-4.97 2.71 2.60", "from_the_nearest_atom_with_the_most_spin_Å": 4.53, "neighbours": "7 O at 2.03 to 2.28 Å", "spin_on_each_atom": {"HSE06": 0.001, "DD-PBE0": 0.001, "r²SCAN": 0.0, "PBEsol": 0.0}, "spin_in_its_sphere_in_HSE06": {"p": 0.001, "d": -0.001}, "isotropic_a_MHz": {"HSE06": 1.64, "DD-PBE0": 1.43, "r²SCAN": 0.43, "PBEsol": 0.09}, "axial_b_MHz": {"HSE06": 1.99, "DD-PBE0": 2.04, "r²SCAN": 1.94, "PBEsol": 1.87}, "principal_values_in_HSE06_MHz": [5.61, -0.43, -0.27], "axis_of_b_in_HSE06": "0.80 -0.41 -0.43"}, {"nucleus": "⁹¹Zr", "count": 1, "place_Å": "-2.64 2.69 0.00", "from_the_nearest_atom_with_the_most_spin_Å": 3.12, "neighbours": "7 O at 1.98 to 2.27 Å", "spin_on_each_atom": {"HSE06": -0.006, "DD-PBE0": -0.006, "r²SCAN": -0.006, "PBEsol": -0.005}, "spin_in_its_sphere_in_HSE06": {"s": -0.001, "d": -0.004}, "isotropic_a_MHz": {"HSE06": 3.05, "DD-PBE0": 2.53, "r²SCAN": 2.43, "PBEsol": 2.14}, "axial_b_MHz": {"HSE06": -0.27, "DD-PBE0": -0.3, "r²SCAN": -0.37, "PBEsol": -0.44}, "principal_values_in_HSE06_MHz": [3.43, 3.21, 2.52], "axis_of_b_in_HSE06": "0.20 -0.19 0.96", "quadrupole_coupling_eQVzz/h_MHz": {"HSE06": 26.9, "DD-PBE0": 26.9, "r²SCAN": 26.1, "PBEsol": 26.4}, "η_in_HSE06": 0.54}], "agreement_between_methods": {"about": "Each is against HSE06. The overlap is 1 − Σ|s − s′|/Σ(|s| + |s′|) over all atoms, and is 1 where their spins are the same. The counts and the mean are over the shells above that have a principal value of 5 MHz or more in HSE06, and the mean is of the changes' sizes, in the principal value whose axis lies nearest to that of HSE06's largest. DD-PBE0 has nearly HSE06's share of exact exchange in this host, so their agreement is little test.", "DD-PBE0": {"overlap_of_the_atoms'_spins": 0.97, "shells_with_the_same_sign_of_a": "6 of 6", "same_strongest_shell": true, "mean_change_in_the_largest_principal_value_percent": 3}, "r²SCAN": {"overlap_of_the_atoms'_spins": 0.91, "shells_with_the_same_sign_of_a": "6 of 6", "same_strongest_shell": true, "mean_change_in_the_largest_principal_value_percent": 15}, "PBEsol": {"overlap_of_the_atoms'_spins": 0.81, "shells_with_the_same_sign_of_a": "6 of 6", "same_strongest_shell": true, "mean_change_in_the_largest_principal_value_percent": 27}}, "host_crystal": {"space_group": "Pc", "primitive_cell_Å": ["0.0000 5.0511 0.0000", "-0.0077 0.0000 5.0781", "5.2654 0.0000 -0.0080"], "supercell_matrix": [[-2, 1, -1], [1, -2, -1], [-1, -2, 1]], "nearest_image_Å": 12.5}, "run_times": ["a rough start in PBEsol or PBEsol+U, an HSE06 relaxation, and the couplings in HSE06 and then in the three other methods, in VASP (144 atoms): 11,665 s on 16 vCPUs (AMD EPYC)."]}